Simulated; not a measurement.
{"property": "XPS core-level shifts at a defect", "host": "monoclinic HfO₂", "formula": "HfO2", "space_group": "P2_1/c", "defect": "Al on a site of Hf next to N on a site of O", "symbol": "Al_Hf–N_O(+2)", "charge": 2, "series": ["Core-level shifts of Al in monoclinic HfO₂", "Core-level shifts of N in monoclinic HfO₂", "Core-level shifts of the host's atoms around a guest on a site of Hf next to N on a site of O in monoclinic HfO₂"], "method": "Every value is calculated by DFT, and not measured, in the plane-wave PAW program VASP 6.6.1. The cell has 144 sites, on a lattice from r²SCAN in our DFT code, with one mean-value k-point, a cutoff of 410 eV and the PAW files Al_GW, Hf_sv_GW, N and O. The start is the lowest state of this charge in an earlier search of many sites, shapes and spins, in r²SCAN and HSE06. Its relaxation is in the meta-GGA r²SCAN, as a closed shell. That state's bonds, charges and core levels are used to choose at most three atoms, within 5.5 Å of the defect. On that structure, r²SCAN, the screened hybrid HSE06 and the GGA PBEsol give each one's binding energy as the difference of two total energies (ΔSCF), without and with a whole core hole. Its electron leaves the cell, the valence electrons relax, and the atoms and the other core electrons are held. The hole has no spin, and there is no spin–orbit coupling. Such an energy holds a constant of the PAW file, so only its shift is given, from a reference in the same supercell. Our own code aligns each cell with the perfect one by its far atoms' core levels, and takes out the potential of a charged defect's images, as Kumagai and Oba's point charges (Phys. Rev. B 89, 195205) in the crystal's calculated static permittivity. Bader charges are from critic2, with the smooth valence density summed in the whole density's basins, so they can differ from all-electron ones. The warm-ups start from neutral atoms' density, which in a charged cell draws a harmless warning from VASP's mixer (BRMIX).", "definitions": "A positive shift is to a higher binding energy. It's that between two peaks of one sample, with one Fermi level, in the limit of few defects. A defect that moves the Fermi level also moves all the peaks together, which isn't counted. A charged defect's own potential is counted, with no screening by free carriers or by a nearby defect of the other sign. The initial-state part is from the Kohn–Sham core level in the ground state, and the screening part is the rest, which is negative where the electrons screen the hole better than at the reference. The final state is the one that an SCF with a closed shell reached, and there are no satellites, widths or intensities. Few atoms lie beside a dilute defect, so a shift doesn't show that its peak could be seen. A small v is a vacancy.", "lab_check": "This method missed its lab check, whose mark was a mean miss of 25%. On 36 shifts of a host's atom with one or two known bonds changed, r²SCAN's mean miss was 0.63 eV, or 56% of the measured shifts' mean size (59% in HSE06 and 52% in PBEsol). Of the 34 that were measured at 0.3 eV or more, it gave 33 the right sign and 1 almost no shift, but it gave the smaller shift of Si–H in silicon the wrong sign. All are lines of O, C, Si, Ge or As, so no metal's line was checked, and none was measured at a lone defect in a bulk crystal. They are of the same bond at a surface, at an interface or in a film, where its strain, screening and charge differ. Our shift was too large in 13 of the 14 where our defect was charged (mostly O–H), and too small in 15 of the 22 where it was neutral. On 6 shifts between two forms of a guest, mostly in heavily doped or implanted samples, r²SCAN's mean miss was 2.55 eV (89%), with every sign right. Most of that miss is from two shifts in SiO₂ between forms of opposite charge, which it made about 2.5 times too large.", "known_error": "In our tests in r²SCAN, a cell about twice as large moved 35 shifts at 16 charged defects by a mean 0.02 eV (1.5% of their mean size) and at most 0.08, and 12 shifts at 6 neutral ones by a mean 0.04 eV (6%) and at most 0.15, at a deep defect in silicon. A cutoff of 600 eV with harder PAW files for the light elements moved 20 shifts by a mean 0.01 eV (0.7%). Like atoms' core levels in the perfect cells differ by up to 0.04 eV, and mostly by under 0.01, so a shift of under 0.1 eV means little. Searching 61 defects again, with three times the random moves, found a lower state at 7 of their 183 stable charges (4%).", "notes": ["In our tests on a few gas molecules, the frozen core of this PAW file for Al put two Al 2p shifts a mean 0.15 eV (12%) off all-electron ΔSCF's in PySCF.", "In our tests on a few gas molecules, this PAW file for Hf, with its frozen core, made Hf 4f shifts from the HfO₂ molecule's line about 0.3 eV (19%) larger than all-electron ΔSCF's in PySCF."], "lines": [{"line": "Al 2p", "atom": "Al1", "which": "the defect's own Al", "neighbours_in_r²SCAN": "4 O at 1.82 to 1.90 Å and 1 N at 1.89 Å", "Bader_charge_in_r²SCAN_e": 2.48, "against": "the line of Al_Hf(-1) in the same crystal", "shift_eV": {"r²SCAN": 0.05, "HSE06": 0.05, "PBEsol": 0.07}, "agreement_between_methods": "The three methods agree that it's within 0.1 eV of zero. They span 0.02 eV.", "parts_in_r²SCAN_eV": {"initial_state": 0.07, "screening": -0.02}, "alignment_and_images_included_in_r²SCAN_eV": 0.56, "reference_sites_in_r²SCAN": [{"neighbours": "6 O at 1.85 to 2.12 Å", "Bader_charge_e": 2.52}]}, {"line": "N 1s", "atom": "N2", "which": "the defect's own N", "neighbours_in_r²SCAN": "2 O at 1.43 to 1.47 Å, 1 Al at 1.89 Å and 1 Hf at 2.43 Å", "Bader_charge_in_r²SCAN_e": -0.33, "against": "the line of N_O(-1) in the same crystal", "shift_eV": {"r²SCAN": 6.07, "HSE06": 6.14, "PBEsol": 5.8}, "agreement_between_methods": "The three methods agree on the sign. They span 0.34 eV, or 6% of their mean size.", "parts_in_r²SCAN_eV": {"initial_state": 5.39, "screening": 0.68}, "alignment_and_images_included_in_r²SCAN_eV": 0.47, "reference_sites_in_r²SCAN": [{"neighbours": "4 Hf at 2.10 to 2.17 Å and 4 O at 2.57 to 2.70 Å", "Bader_charge_e": -1.7}]}, {"line": "Hf 4f", "atom": "Hf9", "which": "the Hf whose bonds the defect changes most, or one of several such, which is on or near a site of its own, 2.2 Å from the nearest part of the defect", "neighbours_in_r²SCAN": "6 O at 2.03 to 2.22 Å and 1 N at 2.43 Å", "Bader_charge_in_r²SCAN_e": 2.6, "against": "the line of Hf in the perfect crystal", "shift_eV": {"r²SCAN": 0.44, "HSE06": 0.49, "PBEsol": 0.41}, "agreement_between_methods": "The three methods agree on the sign. They span 0.08 eV, or 18% of their mean size.", "parts_in_r²SCAN_eV": {"initial_state": 0.5, "screening": -0.06}, "alignment_and_images_included_in_r²SCAN_eV": 0.28, "reference_sites_in_r²SCAN": [{"neighbours": "7 O at 2.04 to 2.25 Å", "Bader_charge_e": 2.65}]}], "structure_in_r²SCAN": {"shape": "One Al lies 0.73 Å from a 7-fold site of Hf, with 4 O at 1.82 to 1.90 Å and 1 N at 1.89 Å. One N lies between the sites, with 2 O at 1.43 to 1.47 Å, 1 Al at 1.89 Å and 1 Hf at 2.43 Å. A 3-fold site of O is empty, 2.63 Å from the Al and 1.52 Å from the N. Those two atoms are 1.89 Å apart. The empty site of O is of kind 2 of 2, which has 3 Hf at 2.04 to 2.14 Å in the perfect crystal.", "largest_force_eV_per_Å": 0.04, "triplet_above_the_closed_shell_at_this_structure_and_k_point_eV": 4.21, "nearest_and_most_shifted_atoms": {"columns": "atom, x, y and z (Å from the defect's middle), Bader charge (e), and initial-state shift (eV; Al 2p, Hf 4f, N 1s and O 1s) from its own site in the perfect crystal, or for one of the defect's own atoms from its reference", "rows": ["Al1 -1.403 0.157 -0.278 +2.48 +0.07", "N2 0.375 0.606 0.182 -0.33 +5.39", "O3 0.676 1.658 -0.736 -0.89 +1.92", "O4 0.238 1.199 1.519 -0.90 +2.26", "O5 -1.447 -1.143 -1.556 -1.45 +0.31", "O6 -2.268 1.395 0.806 -1.45 +0.37", "O7 -1.798 -1.190 0.984 -1.44 +0.35", "O8 -1.813 1.315 -1.732 -1.44 +0.48", "Hf9 1.821 -0.030 2.032 +2.60 +0.50", "Hf10 2.307 -2.420 -0.707 +2.62 +0.58", "O11 3.086 -1.229 0.895 -1.37 +0.85", "O12 1.394 -1.493 -2.340 -1.30 +0.52", "O13 0.571 -1.521 2.605 -1.31 +0.53", "O14 0.463 -3.251 -0.795 -1.30 +0.51", "O15 2.912 1.464 0.812 -1.34 +0.37", "O16 -4.070 -0.753 0.080 -1.31 +0.36", "Hf17 -1.186 2.522 2.432 +2.67 +0.56", "Hf18 -0.281 2.441 -2.751 +2.67 +0.58", "O19 3.279 -3.818 -1.823 -1.32 +0.73"]}, "references": {"Al_Hf(-1)": "One Al lies on a 7-fold site of Hf, with 6 O at 1.85 to 2.12 Å.", "N_O(-1)": "One N lies on a 4-fold site of O, with 4 Hf at 2.10 to 2.17 Å and 4 O at 2.57 to 2.70 Å. The site of O that holds N is of kind 1 of 2, which has 4 Hf at 2.14 to 2.25 Å in the perfect crystal."}, "primitive_cell_Å": ["5.1136 0.0000 -0.0068", "0.0000 5.1816 0.0000", "-0.8647 0.0000 5.2237"], "supercell_matrix": [[-1, 2, -1], [1, 2, 1], [2, -1, -1]], "nearest_image_Å": 12.4}, "run_times": ["r²SCAN relaxation in VASP, with core levels and a triplet's single point, 3 runs (144 atoms): 472 to 997 s each on 16 vCPUs (AMD EPYC).", "r²SCAN relaxation of the perfect cell in VASP, with core levels and Bader charges (144 atoms): 341 s on 16 vCPUs (AMD EPYC).", "r²SCAN single point in VASP, and its Bader charges in critic2, 4 runs (144 atoms): 180 to 390 s each on 16 vCPUs (AMD EPYC, Intel Xeon).", "r²SCAN single points without a core hole and with each, in VASP, from a semilocal warm-up, 5 runs (144 atoms): 285 to 1,498 s each on 16 vCPUs (AMD EPYC, Intel Xeon).", "HSE06 single point without a core hole, in VASP, from a semilocal warm-up, 4 runs (144 atoms): 1,096 to 1,415 s each on 16 vCPUs (AMD EPYC, Intel Xeon).", "HSE06 single point with a core hole, in VASP, from a semilocal warm-up, 8 runs (144 atoms): 1,254 to 2,076 s each on 16 vCPUs (AMD EPYC, Intel Xeon).", "PBEsol single points without a core hole and with each, in VASP, from a semilocal warm-up, 5 runs (144 atoms): 370 to 549 s each on 16 vCPUs (AMD EPYC, Intel Xeon).", "PBEsol single point without a core hole, in VASP, from a semilocal warm-up (144 atoms): 222 s on 16 vCPUs (AMD EPYC)."]}